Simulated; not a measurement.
{"formula": "CaCo3Pd4O12", "space_group": "Im-3", "property": "band gap", "method": {"name": "HSE06, without phonons or spin–orbit coupling", "program": "dft", "known_error": "In our tests HSE06 left no gap in two magnets that are measured to have one of about 1 eV or more."}, "notes": ["The calculation keeps the crystal's symmetry, so it could miss a gap that needs orbitals or charges to order, or atoms to pair.", "The remaining notes are on the crystal's structure and ground state.", "r²SCAN+U can choose the wrong magnetic order, or give one to a crystal that really has none."], "caution": "Some of these results are doubtful; see the notes after them.", "structure": {"cell": {"a": 7.506}, "sites": [["Ca", "2a", 0, 0, 0], ["Co", "6b", 0, 0.5, 0.5], ["Pd", "8c", 0.25, 0.25, 0.25], ["O", "24g", 0, 0.1709, 0.313]], "relaxed_in": "r²SCAN+U (U = 2.3 eV on Co)", "starting_structure": "a calculated one from the Open Quantum Materials Database"}, "values": {"band_gap_eV": 0.0, "sizes_of_the_largest_moments_within_atomic_spheres_μB": {"Co": 2.42}}, "ground_state": {"method": "r²SCAN+U", "program": "dft", "energy_above_hull_meV_per_atom": 113, "band_gap_eV": 0.0, "magnetic_order": "antiferromagnetic", "kind_of_order_is_decided_in_this_method": false}, "notes_on_the_results": {"notes": ["Those differ slightly, which adds to the error of any difference between the runs, and can by itself fail a check.", "HSE06's run for the gap ends with other moments than the ground state's: the net moment per formula unit goes from 0.00 to 0.63 μB.", "The remaining notes are on the crystal's structure and ground state.", "The magnetic order is undecided, since the lowest states are too close to rank with confidence.", "The crystal comes out as a metal with its U, which suits insulators: a U favours moments, and an order of charges or orbitals that would open a gap can be missed."]}, "run_times": {"this_property": ["HSE06 single point with band energies (40 atoms, 32 k-points, bands at 5 k-points, spin-polarised): 19 min on 32 vCPUs (Intel Xeon).", "PBEsol+U single point, 2 runs (40 atoms, 2×2×2 k-mesh, spin-polarised): 14 to 18 s each on 4 vCPUs (Intel Xeon).", "PBEsol+U search for the lowest filling of the orbitals (40 atoms, 2×2×2 k-mesh, spin-polarised, light settings): 3.6 min on 16 vCPUs (Intel Xeon).", "HSE06 single point with band energies (40 atoms, 32 k-points, bands at 5 k-points, spin-polarised): 2.3 min on 32 vCPUs (Intel Xeon).", "Together these used 12 vCPU-hours."]}}